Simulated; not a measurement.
{"formula": "C20H34N4O8", "space_group": "P-1", "property": "spin–orbit splittings at the band edges", "method": {"name": "r²SCAN with spin–orbit coupling", "program": "dft", "known_error": "In our tests on 11 semiconductors with no atom heavier than tellurium, r²SCAN's split-off energies were typically 5% under the measured ones (in Carrier and Wei, arXiv:cond-mat/0403409), while its gaps are usually too narrow, and its spin splittings have had only one test against measurement (Sakano et al., arXiv:1205.3005)."}, "notes": ["The bands, and so the gap, were made self-consistent with spin–orbit coupling, with no atom moved.", "The crystal has an inversion, which with time reversal keeps every level twofold, so no band's spins are split.", "Coordinates of k are in the reciprocal axes of the conventional cell.", "The remaining notes are on the crystal's structure and ground state.", "In a crystal of molecules, the gap in r²SCAN+rVV10 was typically 35 to 45% narrower than by G₀W₀ in our tests."], "values": {"r²SCAN_gap_without_the_coupling_eV": 3.7, "r²SCAN_gap_with_the_coupling_eV": 3.7, "valence_top_at": "near k = (0.5, 0.25, 0.5)", "conduction_bottom_at": "zone-boundary point k = (0.5, 0, 0)", "valence_spin_splitting_meV": 0, "valence_spin_splitting_coefficient_α_eV_Å": 0, "conduction_spin_splitting_meV": 0, "conduction_spin_splitting_coefficient_α_eV_Å": 0}, "structure": {"cell": {"a": 6.423, "b": 7.608, "c": 11.368, "alpha": 77.79, "beta": 76.87, "gamma": 79.73}, "sites": [["C", "2i", 0.044, 0.0205, 0.2764], ["C", "2i", 0.1452, 0.1938, 0.2275], ["C", "2i", 0.1737, 0.9477, 0.636], ["C", "2i", 0.2115, 0.6212, 0.7434], ["C", "2i", 0.275, 0.6848, 0.1], ["C", "2i", 0.2841, 0.1178, 0.5958], ["C", "2i", 0.3135, 0.9885, 0.9624], ["C", "2i", 0.3212, 0.7894, 0.6942], ["C", "2i", 0.392, 0.8476, 0.0485], ["C", "2i", 0.4202, 0.1388, 0.9138], ["H", "2i", 0.0204, 0.9651, 0.1997], ["H", "2i", 0.0052, 0.2824, 0.5558], ["H", "2i", 0.0445, 0.6994, 0.9065], ["H", "2i", 0.0613, 0.4579, 0.1323], ["H", "2i", 0.1598, 0.9211, 0.3209], ["H", "2i", 0.1445, 0.9145, 0.5521], ["H", "2i", 0.1837, 0.2465, 0.301], ["H", "2i", 0.1693, 0.5693, 0.6705], ["H", "2i", 0.1657, 0.9799, 0.9348], ["H", "2i", 0.2379, 0.3863, 0.5179], ["H", "2i", 0.2928, 0.1726, 0.1597], ["H", "2i", 0.3161, 0.5161, 0.7918], ["H", "2i", 0.3172, 0.6, 0.337], ["H", "2i", 0.3732, 0.8285, 0.7691], ["H", "2i", 0.3584, 0.2456, 0.8461], ["H", "2i", 0.3936, 0.703, 0.4207], ["H", "2i", 0.4671, 0.7568, 0.6277], ["O", "2i", 0.121, 0.6701, 0.0513], ["O", "2i", 0.2969, 0.6147, 0.4229], ["O", "2i", 0.3331, 0.5719, 0.1881], ["O", "2i", 0.4749, 0.1119, 0.6035], ["N", "2i", 0.007, 0.6625, 0.8316], ["N", "2i", 0.1675, 0.2707, 0.5509]], "relaxed_in": "r²SCAN+rVV10", "starting_structure": "a measured one from the Crystallography Open Database"}, "ground_state": {"method": "r²SCAN+rVV10", "program": "dft", "energy_above_hull_meV_per_atom": 96, "magnetic_order": "none"}, "notes_on_the_results": {"notes": ["Without the coupling, neither edge is a threefold level that lies clear of the other bands, so no split-off energy is given.", "The remaining notes are on the crystal's structure and ground state.", "Its volume ends 6% smaller than in the measured structure from which it began. The calculation leaves out thermal and zero-point expansion."]}, "run_times": {"this_property": ["r²SCAN single point, 2 runs (66 atoms): 9 s (24 k-points) and 19 s (84 k-points) on 16 vCPUs (AMD EPYC).", "r²SCAN single point with band energies, 2 runs (66 atoms, 24 k-points): 23 s (bands at 75 k-points) and 27 s (bands at 108 k-points) on 16 vCPUs (AMD EPYC).", "r²SCAN+SOC single point with band energies (66 atoms, 24 k-points, with a search for the band edges over many further k-points): 29 s on 16 vCPUs (AMD EPYC).", "Together these used 29 vCPU-minutes."]}}